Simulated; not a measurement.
{"formula": "LaVI5O16", "space_group": "P2_1/c", "property": "a calculation that gave no result", "of": "the paramagnet's gap, local moments and mass enhancement, from its d electrons' repulsion", "method": {"name": "DFT+DMFT, starting from the crystal as relaxed in r²SCAN", "program": "Quantum ESPRESSO 7.5; TRIQS 4.0.2; w2dynamics 1.1.5", "settings": {"double_counting": "following", "bands": "pbesol", "kelvin": 600, "anion_u": true}, "in_general": "Dynamical mean-field theory solves open d shells' density–density repulsion by quantum Monte Carlo, without magnetic order, spin–orbit coupling or correlations between atoms. It starts from DFT, with a fixed U lowering anions' p levels. U is from linear response (±0.5 eV), and J 70% of the atom's. Gaps are mostly within 1 eV of measurement (Fe₂O₃'s is nearly doubled), γ within about threefold. Some Mott insulators stay metallic. This calculation starts from PBEsol's bands. In our tests its gaps on r²SCAN's and PBEsol's bands differed by up to about 0.8 eV, either way. On r²SCAN's its γ was lower in 9 of 10 metals, typically by 15%, and so further below measurement in 8. On r²SCAN's bands over a third of the high-spin oxides of Mn, Fe and Co didn't settle, and so got no values. On PBEsol's, the fluoride MnF₂'s gap is 2 to 4 eV too narrow. Quantum ESPRESSO gives the bands and U. TRIQS gives the orbitals and lattice sums, and w2dynamics the Monte Carlo, which TRIQS repeats. Our own scripts run the loop, fit the self-energy, and derive gaps, masses and γ."}, "notes": ["Its times may leave out other runs that it had begun."], "structure": {"cell": {"a": 7.521, "b": 18.117, "c": 12.679, "beta": 124.25}, "sites": [["La", "4e", 0.0128, 0.2343, 0.2591], ["V", "4e", 0.4965, 0.5009, 0.7688], ["I", "4e", 0.0238, 0.5052, 0.2424], ["I", "4e", 0.1272, 0.6296, 0.5519], ["I", "4e", 0.3176, 0.3254, 0.1004], ["I", "4e", 0.345, 0.6634, 0.0675], ["I", "4e", 0.4631, 0.1235, 0.065], ["O", "4e", 0.0004, 0.0945, 0.2038], ["O", "4e", 0.0511, 0.1763, 0.4525], ["O", "4e", 0.1004, 0.0511, 0.8786], ["O", "4e", 0.1752, 0.6598, 0.8957], ["O", "4e", 0.2044, 0.6977, 0.4786], ["O", "4e", 0.2142, 0.6819, 0.6938], ["O", "4e", 0.2544, 0.194, 0.978], ["O", "4e", 0.2685, 0.2204, 0.7082], ["O", "4e", 0.2876, 0.0774, 0.6296], ["O", "4e", 0.3082, 0.5227, 0.2967], ["O", "4e", 0.319, 0.5639, 0.0853], ["O", "4e", 0.3134, 0.5158, 0.7976], ["O", "4e", 0.3525, 0.0879, 0.1526], ["O", "4e", 0.347, 0.686, 0.3112], ["O", "4e", 0.3636, 0.5709, 0.6148], ["O", "4e", 0.3943, 0.1673, 0.41]], "relaxed_in": "r²SCAN", "starting_structure": "a measured one from the Crystallography Open Database"}, "notes_on_the_results": {"notes": ["It stopped with an error."]}, "run_times": {"this_calculation": ["Quantum ESPRESSO, DFPT@PBEsol linear-response Hubbard U with its ground state (92 atoms, 1 perturbed atom, coarse k- and q-meshes): 88 min on 16 vCPUs (AMD EPYC)."]}}